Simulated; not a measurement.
{"formula": "Fe3Ge", "space_group": "Pm-3m", "property": "vacancy", "of": {"defect": "Fe vacancy", "charge": 0}, "method": {"name": "r²SCAN supercell, relaxed in a fixed cell", "program": "dft", "known_error": "In 25 pure metals the vacancy's energy was 0.3 eV from the measured one on average and up to 1.1 eV off; no alloy or metallic compound was checked, and of magnetic compounds only two oxides, whose O vacancies were 0.3 and 0.9 eV too high."}, "notes": ["It is in a ferromagnetic supercell of 64 atoms that repeats every 10.4 Å.", "In the compound the chemical potential of Fe is at most its element's, and wherever it is lower, the vacancy costs less by as much.", "The remaining notes are on the crystal's structure and ground state.", "r²SCAN can give a metal moments that are too large, or that the real one lacks, and can choose the wrong order."], "caution": "The crystal's structure or ground state is in some doubt; see the notes after the results.", "values": {"formation_energy_with_its_atom_put_in_its_element_eV": 1.37, "the_same_with_no_atom_moved_eV": 1.42, "element_as": "ferromagnetic bcc Fe (space group Im-3m)", "change_of_net_moment_muB": -2.7}, "structure": {"cell": {"a": 3.663}, "sites": [["Fe", "3c", 0, 0.5, 0.5], ["Ge", "1a", 0, 0, 0]], "relaxed_in": "r²SCAN", "starting_structure": "a calculated one from the Materials Project"}, "ground_state": {"method": "r²SCAN", "program": "dft", "energy_above_hull_meV_per_atom": 0, "magnetic_order": "ferromagnetic"}, "notes_on_the_results": {"notes": ["Relaxing moves the nearest atoms: 8 Fe by 0.02 Å inwards on average; 4 Ge by 0.03 Å inwards on average.", "A learned potential (PET-OMat) gave DFT its first guess, and found no other low minimum by pushing the atoms around this vacancy.", "The remaining notes are on the crystal's structure and ground state.", "Only estimates put some other structures of this formula higher, so one may still be lower. They rest partly on a stored DFT result in the DFT code's r²SCAN, and partly on a structure that a learned potential relaxed, and DFT didn't."]}, "run_times": {"this_property": ["The learned potential PET-OMat, relaxations of a supercell with a vacancy (63 atoms, 1 defect position): 21 s on 16 vCPUs (Intel Xeon).", "r²SCAN relaxation in a fixed cell, 2 runs (3×3×3 k-mesh, spin-polarised, 4 steps): 52 s (64 atoms) and 68 s (63 atoms) on 16 vCPUs (AMD EPYC).", "r²SCAN single point, 2 runs (4 atoms, spin-polarised): 3 s (432 k-points) and 7 s (3,456 k-points) on 4 vCPUs (AMD EPYC).", "r²SCAN single point, 2 runs (63 atoms, spin-polarised): 43 s (3×3×3 k-mesh) and 2.6 min (6×6×6 k-mesh) on 16 vCPUs (AMD EPYC).", "Together these used 91 vCPU-minutes.", "Its runs, timed or not, include those on the perfect crystal, but not any shared ones behind its element's energy."]}}